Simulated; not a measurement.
{"formula": "Nb2RhZn", "space_group": "Pmmm", "property": "Bader charges", "method": {"name": "r²SCAN, with Bader's analysis of the density", "program": "our DFT code", "known_error": "In our tests on over 100 crystals, our DFT code's and VASP's mean charges of an element differed by 0.01 e in the median, and by about 0.3 e at most, in perchlorates, where our DFT code's match a calculation with all the electrons."}, "notes": ["A Bader charge is not an oxidation state: in a salt it's usually smaller, and in an alloy it also counts how the atoms share the space.", "Our own script averages the atoms' charges, and gives any maximum of the density on a bond between two like atoms of a non-metal or metalloid to those atoms.", "Electrons between the atoms, as in an electride, count as an atom's unless the density has a maximum there."], "values": {"mean_charges_e": {"Nb": 0.76, "Rh": -1.14, "Zn": -0.38}, "mean_basin_volumes_Å3": {"Nb": 14.8, "Rh": 18.4, "Zn": 14.6}}, "structure": {"cell": {"a": 2.832, "b": 4.034, "c": 5.485}, "sites": [["Nb", "2q", 0, 0, 0.2449], ["Rh", "1f", 0.5, 0.5, 0], ["Zn", "1h", 0.5, 0.5, 0.5]], "relaxed_in": "r²SCAN", "starting_structure": "a calculated one from the Alexandria database"}, "ground_state": {"method": "r²SCAN", "program": "our DFT code", "energy_above_hull_meV_per_atom": 67, "magnetic_order": "none"}, "run_times": {"this_property": ["Our DFT code, r²SCAN single point with Bader charges (4 atoms, 3,264 k-points): 29 s on 4 vCPUs (AMD EPYC)."]}}